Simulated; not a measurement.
{"formula": "Yb(H2PO2)3", "space_group": "C2/m", "property": "band gap and magnetic moments under pressure", "method": {"name": "r²SCAN+rVV10, from cells of slightly less and more volume with the shape and atoms relaxed, at 0 K", "program": "dft", "known_error": "In our tests of r²SCAN on nine mostly stiff crystals without moments, the gap's dE/d ln V was on average 1.0 eV from the measured one and its dE/dP 7 meV per GPa, though a soft crystal's error per GPa can be many times that, and those tests say nothing of a magnet's slopes."}, "notes": ["Its molecules, chains or layers are only weakly bound to one another, so the modulus, and any slope per GPa, is rough.", "The slopes leave out spin–orbit coupling, which can change them.", "The remaining notes are on the crystal's structure and ground state.", "r²SCAN binds trivalent Yb too weakly, by about 0.6 eV for each Yb atom beyond its usual error, and divalent YbCl₂ by 0.4, in our tests against measurement. It also puts Yb's filled 4f levels too high, which narrows the gap of a compound of divalent Yb or closes it.", "Beside the open 4f shell of trivalent Ce, Eu or Yb, the gap in r²SCAN+rVV10 usually opens at the 4f levels, and was 4 to 8 times too narrow in our tests on five oxides.", "With spin–orbit coupling a gap in r²SCAN+rVV10 is usually too narrow, so it needn't be nearer the real one than the gap without.", "r²SCAN+rVV10 can choose the wrong magnetic order, or give one to a crystal that really has none."], "caution": "Some of these results are doubtful; see the notes after them.", "values": {"gap_slope_with_pressure_meV_per_GPa": -12.7, "gap_slope_with_log_volume_eV": 0.21, "least_direct_gap_slope_with_log_volume_eV": 0.2, "log_moment_slope_with_log_volume": 0.0, "hydrostatic_bulk_modulus_GPa": 16.6}, "structure": {"cell": {"a": 13.628, "b": 5.692, "c": 11.807, "beta": 121.99}, "sites": [["Yb", "2a", 0, 0, 0], ["Yb", "2c", 0, 0, 0.5], ["H", "4i", 0.2021, 0, 0.3856], ["H", "4i", 0.2839, 0, 0.2639], ["H", "4i", 0.3297, 0, 0.648], ["H", "4i", 0.4771, 0, 0.2222], ["H", "8j", 0.237, 0.1954, 0.8724], ["P", "4i", 0.1672, 0, 0.8545], ["P", "4i", 0.3098, 0, 0.3963], ["P", "4i", 0.4212, 0, 0.7821], ["O", "4i", 0.0622, 0, 0.7139], ["O", "4i", 0.1434, 0, 0.9662], ["O", "8j", 0.0847, 0.2745, 0.154], ["O", "8j", 0.1281, 0.2735, 0.5369]], "relaxed_in": "r²SCAN+rVV10", "starting_structure": "a measured one from the Crystallography Open Database"}, "ground_state": {"method": "r²SCAN+rVV10", "program": "dft", "energy_above_hull_meV_per_atom": 62, "band_gap_eV": 1.0, "band_gap_with_spin_orbit_eV": 0.72, "magnetic_order": "ferromagnetic", "kind_of_order_is_decided_in_this_method": false}, "notes_on_the_results": {"notes": ["With 2% less and more volume (steps of 0.02 in ln V), and the shape and atoms relaxed, in the same magnetic order, the pressure changes by +0.36 and −0.31 GPa, which is a bulk modulus of 16.6 GPa. Each 1% of volume changes a by 0.68%, b by 0.05% and c by 0.37%, and the angles too.", "The r²SCAN+rVV10 gap changes by −5 meV when squeezed and by +4 meV when stretched, so dE/d ln V is 0.21 eV and dE/dP is −12.7 meV per GPa.", "The least direct gap changes by −4 meV when squeezed and by +3 meV when stretched, so its dE/d ln V is 0.20 eV and its dE/dP is −11.8 meV per GPa.", "The integral of the spin density's size, which is 0.06 μB per atom, changes by −0.01% when squeezed and by 0.00% when stretched, so d ln m/d ln V is 0.00. The net moment doesn't change.", "A small strain leads to a lower energy, so the structure may be unstable, and these results are for it with its symmetry kept.", "A slope of under 1 eV in the volume is within the method's error, so even its sign is unsure.", "The remaining notes are on the crystal's structure and ground state.", "Its volume ends 5% smaller than in the measured structure from which it began. The calculation leaves out thermal and zero-point expansion.", "The magnetic order is undecided, since the lowest states are too close to rank with confidence."]}, "run_times": {"this_property": ["r²SCAN+rVV10 relaxation in a fixed cell, 7 runs (32 atoms, 120 k-points, spin-polarised): from 92 s (1 step) to 9.1 min (10 steps) on 16 vCPUs (AMD EPYC), summing to 39 min.", "r²SCAN+rVV10 single point with band energies, 3 runs (32 atoms, 120 k-points, bands at 48 k-points, spin-polarised): 60 s to 3.7 min each on 16 vCPUs (AMD EPYC), summing to 6.2 min.", "Together these used 12 vCPU-hours."]}}